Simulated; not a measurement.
{"formula": "KAc2NpO6(O2)", "space_group": "P2/m", "property": "relaxed structure and formation energy", "method": {"name": "r²SCAN", "program": "dft", "known_error": "On compounds of Pa to Cm in our tests, with or without rVV10, it missed over 50 measured formation enthalpies by 0.07 to 0.08 eV per atom and 147 volumes by 2.2% on average."}, "notes": ["A learned potential took the relaxation's first steps, and DFT finished it. No distortion of lower symmetry was looked for, except any that an order of spins or orbitals brings, so the crystal may be unstable against one.", "The values with spin–orbit coupling rest on a further run, with no atom moved. All the others leave it out. With Pa to Cm we haven't tested the coupling's effect on the formation energy against measurement, and it can differ much between functionals and between programs.", "The hull is built from a list of measured and predicted phases of these elements, in the same method. Most of those were relaxed by a learned potential and then loosely by DFT, which in a few left the potential's cell as it was.", "In our tests the cohesive energies of Th to Cm missed by up to 1 eV per atom.", "A label such as O1 counts that element's sites, in the structure's order.", "The formation energy is relative to bcc K, fcc Ac, α-Np and O₂ molecules.", "Our list of phases has no other structure of this formula, so none was compared.", "Actinium and neptunium have no stable isotopes, so this crystal is radioactive.", "Where empty 5f levels set the gap, that in r²SCAN can be far narrower than a hybrid functional's, and we haven't tested it against measurement."], "structure": {"cell": {"a": 4.247, "b": 8.719, "c": 5.517, "beta": 97.31}, "sites": [["K", "1a", 0, 0, 0], ["Ac", "2l", 0.5, 0.2773, 0.5], ["Np", "1b", 0, 0.5, 0], ["O", "2m", 0.4712, 0, 0.6324], ["O", "2n", 0.4239, 0.5, 0.2162], ["O", "4o", 0.0511, 0.3186, 0.7717]], "relaxed_in": "r²SCAN", "before_relaxation": {"source": "a calculated one from the Alexandria database", "space_group": "P2/m", "cell": {"a": 4.297, "b": 8.737, "c": 5.553, "beta": 97.45}, "sites": [["K", "1a", 0, 0, 0], ["Ac", "2l", 0.5, 0.278, 0.5], ["Np", "1b", 0, 0.5, 0], ["O", "2m", 0.4833, 0, 0.6352], ["O", "2n", 0.4239, 0.5, 0.2172], ["O", "4o", 0.052, 0.3185, 0.7704]]}}, "values": {"formation_energy_eV_per_atom": -2.792, "energy_above_hull_meV_per_atom": 92, "cohesive_energy_eV_per_atom": 5.71, "band_gap_eV": 0.85, "gap_is_direct": true, "least_direct_gap_eV": 0.85, "density_g_per_cm3": 7.03, "volume_Å3_per_atom": 16.89, "magnetic_order": "none", "formation_energy_with_spin_orbit_eV_per_atom": -2.82, "band_gap_with_spin_orbit_eV": 0.77, "least_direct_gap_with_spin_orbit_eV": 0.77, "dimensions_of_bonding": 3, "is_polar": false, "nearest_neighbours_Å": {"O–O": 1.51, "Np–O": 2.03, "Ac–O": 2.49, "K–O": 2.83}, "neighbours": {"K": "8 O (2 at 2.83, 2 at 3.03 and 4 at 3.07 Å)", "Ac": "8 O at 2.49 to 2.64 Å", "Np": "6 O (2 at 2.03 and 4 at 2.05 Å) [NpO₆ octahedron, angles 78 to 102°]", "O1": "1 O at 1.51 Å, 2 Ac at 2.53 Å and 2 K at 2.83 and 3.03 Å", "O2": "1 Np at 2.03 Å and 2 Ac at 2.49 Å", "O3": "1 Np at 2.05 Å, 2 Ac at 2.60 and 2.64 Å and 1 K at 3.07 Å"}, "shortest_distances_of_other_pairs_Å": {"Ac–Np": 3.79, "Ac–Ac": 3.88}, "lowest_mixture_of_other_formulas": [{"formula": "Ac6NpO12", "space_group": "R-3", "share_of_atoms": 0.528, "formation_energy_eV_per_atom": -3.617, "structure_is_from": "Alexandria"}, {"formula": "K2NpO4", "space_group": "I4/mmm", "share_of_atoms": 0.194, "formation_energy_eV_per_atom": -2.722, "structure_is_from": "the Materials Project"}, {"formula": "K2Np2O7", "space_group": "Imma", "share_of_atoms": 0.153, "formation_energy_eV_per_atom": -2.895, "structure_is_from": "Alexandria"}, {"formula": "O2", "space_group": "C2/m", "share_of_atoms": 0.125, "formation_energy_eV_per_atom": -0.028, "structure_is_from": "the Materials Project"}], "energy_above_that_mixture_meV_per_atom": 92}, "notes_on_the_results": {"notes": ["Through its 8 O, Ac shares edges with 4 Ac and 2 Np, and corners with 2 Np. Through its 6 O, Np shares edges with 4 Ac, and corners with 4 Ac. That count leaves out K.", "No moments survive from a start with parallel spins.", "The band gap is direct, at the zone-boundary point k = (0.5, 0, 0). Here k is in the reciprocal axes of the conventional cell."]}, "run_times": {"relaxation_and_ground_state": ["The learned potential PET-OMat, first guess at the structure, which DFT may not use (12 atoms): 9 s on 4 vCPUs (AMD EPYC).", "r²SCAN single point, 3 runs (12 atoms): from 21 s (60 k-points) to 58 s (48 k-points, spin-polarised) on 4 vCPUs (Intel Xeon), summing to 1.9 min.", "r²SCAN single point, 2 runs (12 atoms): 10 s (256 k-points) and 48 s (48 k-points, spin-polarised) on 16 vCPUs (Intel Xeon).", "r²SCAN relaxation (12 atoms, 84 k-points, 8 steps): 47 s on 16 vCPUs (Intel Xeon).", "r²SCAN single point with band energies (12 atoms, 120 k-points, bands at 200 k-points): 24 s on 16 vCPUs (Intel Xeon).", "r²SCAN single point with band energies (12 atoms, 120 k-points, bands at 17 k-points): 26 s on 4 vCPUs (Intel Xeon).", "r²SCAN+SOC single point with band energies (12 atoms, 60 k-points, bands at 12 k-points): 40 s on 16 vCPUs (Intel Xeon).", "Together these used 55 vCPU-minutes."]}}